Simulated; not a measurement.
{"formula": "C12H12Br2Cl2CuN2", "space_group": "P-1", "property": "electric field gradients and quadrupole couplings", "method": {"name": "r²SCAN+rVV10", "program": "dft", "known_error": "In our tests on 74 crystals, none a known magnet or with a U, 83 quadrupole couplings lay typically 10% from the measured ones, but small ones can be far off, and in four salts with nearly degenerate d orbitals Fe's Mössbauer splittings were mostly 1.6 to 3 times too large."}, "notes": ["The gradients are for atoms at rest. Vzz is the tensor's principal value of largest size. A coupling is the size of eQVzz/h, for the isotope's tabulated quadrupole moment Q (Stone, IAEA, INDC(NDS)-0833, 2021). A site's number counts its element's sites in the structure's order.", "The gradients are those of the magnetic state, whose order, uneven filling of the orbitals or slight distortion can give a site a gradient or an asymmetry that the structure's symmetry forbids. Where it makes a site's atoms differ, the largest is given. An NQR line leaves out the hyperfine field of that order, which would split it.", "Our tests had no ²H, and no ¹⁴N in a molecule. Where water or a CH₃, NH₃ or NH₄ group turns, a measured coupling is an average, and can be far smaller.", "The remaining notes are on the crystal's structure and ground state.", "r²SCAN binds monovalent Cu in halides too weakly against divalent Cu and the metal, by 0.3 to 0.5 eV for each Cu atom in our tests against measurement. So it makes the real CuCl, CuBr and CuI unstable, and halides with less Cu too stable.", "Without a U, the gap in r²SCAN+rVV10 of a compound with moments on an open d shell can be several times too narrow.", "r²SCAN+rVV10 can choose the wrong magnetic order, or give one to a crystal that really has none."], "caution": "Some of these results are doubtful; see the notes after them.", "values": {"sites": {"N": {"Vzz_1e21_V_per_m2": -5.34, "asymmetry": 0.14, "isotope": "14N", "quadrupole_coupling_size_MHz": 2.64, "highest_NQR_line_MHz": 2.07}, "H1": {"Vzz_1e21_V_per_m2": 2.72, "asymmetry": 0.04, "isotope": "2H", "quadrupole_coupling_size_MHz": 0.188, "highest_NQR_line_MHz": 0.143}, "H2": {"Vzz_1e21_V_per_m2": 2.79, "asymmetry": 0.03, "isotope": "2H", "quadrupole_coupling_size_MHz": 0.193, "highest_NQR_line_MHz": 0.146}, "H3": {"Vzz_1e21_V_per_m2": 2.78, "asymmetry": 0.03, "isotope": "2H", "quadrupole_coupling_size_MHz": 0.192, "highest_NQR_line_MHz": 0.146}, "H4": {"Vzz_1e21_V_per_m2": 2.86, "asymmetry": 0.06, "isotope": "2H", "quadrupole_coupling_size_MHz": 0.198, "highest_NQR_line_MHz": 0.151}, "H5": {"Vzz_1e21_V_per_m2": 2.72, "asymmetry": 0.05, "isotope": "2H", "quadrupole_coupling_size_MHz": 0.188, "highest_NQR_line_MHz": 0.143}, "H6": {"Vzz_1e21_V_per_m2": 2.71, "asymmetry": 0.09, "isotope": "2H", "quadrupole_coupling_size_MHz": 0.187, "highest_NQR_line_MHz": 0.144}, "Cu": {"Vzz_1e21_V_per_m2": -3.51, "asymmetry": 0.13, "Vzz_axis": "at 89° to its shortest bond (to N)", "isotope": "63Cu", "quadrupole_coupling_size_MHz": 18.7, "highest_NQR_line_MHz": 9.36}, "C1": {"Vzz_1e21_V_per_m2": -2.38, "asymmetry": 0.83}, "C2": {"Vzz_1e21_V_per_m2": 2.63, "asymmetry": 0.34}, "C3": {"Vzz_1e21_V_per_m2": 1.1, "asymmetry": 0.56}, "C4": {"Vzz_1e21_V_per_m2": 3.39, "asymmetry": 0.18}, "C5": {"Vzz_1e21_V_per_m2": -2.98, "asymmetry": 0.81}, "C6": {"Vzz_1e21_V_per_m2": 3.09, "asymmetry": 0.14}, "Br": {"Vzz_1e21_V_per_m2": 28.9, "asymmetry": 0.29, "isotope": "79Br", "quadrupole_coupling_size_MHz": 216, "highest_NQR_line_MHz": 109}, "Cl": {"Vzz_1e21_V_per_m2": 34.7, "asymmetry": 0.15, "isotope": "35Cl", "quadrupole_coupling_size_MHz": 68.5, "highest_NQR_line_MHz": 34.4}}}, "structure": {"cell": {"a": 6.153, "b": 7.253, "c": 9.417, "alpha": 104.35, "beta": 91.03, "gamma": 114.9}, "sites": [["N", "2i", 0.1213, 0.1429, 0.8458], ["H", "2i", 0.0785, 0.7192, 0.5704], ["H", "2i", 0.2787, 0.9633, 0.5427], ["H", "2i", 0.2801, 0.7285, 0.4368], ["H", "2i", 0.3239, 0.4544, 0.56], ["H", "2i", 0.3735, 0.507, 0.2379], ["H", "2i", 0.4791, 0.281, 0.9411], ["Cu", "1a", 0, 0, 0], ["C", "2i", 0.0369, 0.8794, 0.2627], ["C", "2i", 0.0237, 0.2278, 0.629], ["C", "2i", 0.162, 0.7968, 0.487], ["C", "2i", 0.2678, 0.3642, 0.6399], ["C", "2i", 0.3562, 0.2721, 0.8526], ["C", "2i", 0.4358, 0.3866, 0.7511], ["Br", "2i", 0.1009, 0.7172, 0.8756], ["Cl", "2i", 0.3336, 0.0521, 0.2615]], "relaxed_in": "r²SCAN+rVV10", "starting_structure": "a measured one from the Crystallography Open Database"}, "ground_state": {"method": "r²SCAN+rVV10", "program": "dft", "energy_above_hull_meV_per_atom": 234, "magnetic_order": "ferromagnetic", "kind_of_order_is_decided_in_this_method": false}, "notes_on_the_results": {"notes": ["By Löwdin's projections, Cu's d orbitals hold 9.43 electrons, and dxy + dx²−y² − (dxz + dyz)/2 − dz² is −0.47, with z along the axis of Vzz. These counts move charge from anions to cations, so they compare only between sites with like neighbours, and to about 0.03 electron. A positive imbalance makes Vzz more positive, but uneven p orbitals, which aren't counted, often outweigh it.", "Where the asymmetry is near 1, Vzz's sign and axis say little.", "The remaining notes are on the crystal's structure and ground state.", "The magnetic order is undecided, since the lowest states are too close to rank with confidence."]}, "run_times": {"this_property": ["r²SCAN+rVV10 single point with electric field gradients (31 atoms, 120 k-points, spin-polarised): 40 s on 16 vCPUs (AMD EPYC).", "r²SCAN+rVV10 single point (31 atoms, 120 k-points, spin-polarised): 51 s on 16 vCPUs (AMD EPYC).", "Together these used 24 vCPU-minutes."]}}